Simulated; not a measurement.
{"material": "Fm-3m Au(100) on Fd-3m Ti₂C(100)", "family": "joints between two conductors", "design": {"substrate": "Ti2C", "film": "Au", "fit": 1}, "method": "One abrupt interface between two stoichiometric slabs in vacuum, at 0 K, with the film strained to the substrate. Indices are on the axes of each space group's standard setting. Each crystal was relaxed beforehand in r²SCAN+rVV10 in VASP. The learned potential PET-MAD ranked its faces and endings, and with D3 chose the arrangement, and but for magnetic metals and some other magnets set the film's thinning and inner displacements and each slab's far face, which DFT holds as they are. r²SCAN+rVV10 in our DFT code (PAW, 480 eV, dipole correction) relaxed up to 6 Å on each side of the interface, and the same atoms of each slab alone, for up to three pairs of endings. The values are those of the pair with the highest work of separation less the cost of its two cuts, which is the potential's less what the bare slabs gain in DFT.", "check_against_measurements": {"summary": "The works were compared with published values for 30 pairs. The 6 pairs of solid elements, whose values rest on estimated surface energies, were 0.27 J/m² off (root mean square), but the 24 of a metal on a carbide, nitride or boride, mostly measured as liquid drops and then raised by 28% (the median by which the solid metals' calculated surface energies exceed their liquids' measured surface tensions), were 1.3 J/m² too high on average, and their differences hardly beat predicting none (1.15 against 1.26 J/m²). The work functions of 41 faces, nearly all of elements, were 0.31 eV off, and 0.11 eV too low on average. Works between other compounds, and the distance, are unchecked. About a fifth of the library was added after this comparison: most of its magnets, ordered alloys and semimetals, every crystal of over 24 atoms, and those with Pr, Nd or a noble gas.", "properties": {"work of separation": {"bar": "missed, with an error in a change of 1.18 J/m², against a bar of 0.45 and 1.44 for predicting no change", "least_change_taken_as_resolved": "1.45 J/m²"}, "contact potential": {"bar": "missed, with an error in a change of 0.41 eV, against a bar of 0.30 and 0.82 for predicting no change", "least_change_taken_as_resolved": "0.45 eV"}}}, "warnings": ["Nothing tests how far the two crystals would react in time, or whether this interface could be grown. Other faces, endings or oxygen contents can give very different values."], "substrate": {"formula": "Ti2C", "space_group": "Fd-3m", "lattice_lengths_A": [8.612, 8.612, 8.612], "face": "(100)", "cells_in_the_ending": 1, "outer_planes_before_relaxing": "Ti₄C₂, Ti₄C₂ at 2.2 Å", "on_the_relaxed_bare_face": "each element's outermost atom lies at a depth of 0.0 Å for C and 0.2 Å for Ti", "bare_work_function_eV": 3.85}, "film": {"formula": "Au", "space_group": "Fm-3m", "lattice_lengths_A": [4.112, 4.112, 4.112], "face": "(100)", "cells_in_the_ending": 1, "outer_planes_before_relaxing": "Au, Au at 2.1 Å", "note": "The lattice lengths are the unstrained crystal's, and the bare levels the strained film's.", "bare_work_function_eV": 5.13}, "fit": "9 cells of Au(100) on 2 of Ti₂C(100), with [01-1] along [001], in 74.2 Å² and 126 atoms; the film is strained by −1.3% and −1.3% in the plane and +2.0% along its normal", "values": {"work_of_separation_J_per_m2": 2.73, "shortest_distance_across_A": 2.52, "contact_potential_eV": 1.28}, "standard_errors": {}, "definitions": {"work_of_separation_J_per_m2": "The energy to part the interface into two relaxed slabs, with the film still strained.", "shortest_distance_across_A": "The shortest distance between an atom of the substrate and one of the film.", "contact_potential_eV": "The film's work function less the substrate's, on the bare faces that join."}, "search": ["the learned potential PET-MAD, with D3's dispersion, relaxed 32 placings, and has a work of separation of 3.06 J/m² for this one", "Ti₂C ends, before relaxing and in one cell of its face, in Ti₄C₂, Ti₄C₂ at 2.2 Å"], "other_endings": [], "bonding": "shortest distance across 2.52 Å (Au–C, the film's atom first); contacts within 1.17 times their covalent radii and 0.7 Å of both atoms' shortest: Au–Ti 27.0 per nm² at 2.62–3.04 Å", "structure": {"cell_A": [[6.089, 6.089, 0.0], [-6.089, 6.089, 0.0], [0.0, 0.0, 38.4]], "symbols": "Ti Ti C C Ti Ti Ti Ti C C Ti Ti Ti Ti C C Ti Ti Ti Ti C C Ti Ti Ti Ti C C Ti Ti Ti Ti C C Ti Ti Ti Ti C C Ti Ti Ti Ti C C Ti Ti Ti Ti C C Ti Ti Ti Ti C C Ti Ti Ti Ti C C Ti Ti Ti Ti C C Ti Ti Au Au Au Au Au Au Au Au Au Au Au Au Au Au Au Au Au Au Au Au Au Au Au Au Au Au Au Au Au Au Au Au Au Au Au Au Au Au Au Au Au Au Au Au Au Au Au Au Au Au Au Au Au Au", "substrate_atoms": 72, "positions_from_the_learned_potential_A": [[-0.0, 7.51, 7.63], [0.0, 10.76, 7.62], [-1.52, 6.09, 7.4], [-4.57, 6.09, 7.39], [3.04, 4.66, 7.54], [-3.05, 7.52, 7.55], [-4.51, 6.09, 9.61], [-1.58, 6.09, 9.61], [-3.05, 7.6, 9.61], [3.04, 4.58, 9.6], [-1.6, 9.14, 9.61], [1.6, 3.04, 9.62], [3.04, 4.5, 11.69], [-3.05, 7.69, 11.69], [1.52, 3.04, 11.72], [-1.52, 9.13, 11.72], [-0.0, 7.68, 11.76], [0.0, 10.59, 11.76], [-1.45, 9.13, 13.82], [1.45, 3.04, 13.81], [0.0, 4.57, 13.85], [0.0, 1.52, 13.85], [-4.64, 6.09, 13.88], [-1.44, 6.09, 13.88], [0.0, 1.46, 15.95], [0.0, 4.64, 15.94], [-1.52, 6.08, 15.96], [-4.56, 6.1, 15.98], [3.06, 4.64, 15.98], [-3.03, 7.54, 15.99], [1.63, 6.07, 18.06], [-1.62, 6.06, 18.04], [-3.04, 7.64, 18.1], [3.04, 4.53, 18.09], [-1.64, 9.13, 18.18], [1.6, 3.04, 18.14], [-0.0, 1.42, 7.63], [0.0, 4.67, 7.62], [4.57, 6.09, 7.4], [1.51, 6.09, 7.39], [-3.05, 4.66, 7.54], [3.04, 7.52, 7.55], [1.58, 6.09, 9.61], [4.51, 6.09, 9.61], [3.04, 7.6, 9.61], [-3.05, 4.58, 9.6], [-1.6, 3.05, 9.61], [1.6, 9.13, 9.62], [-3.04, 4.5, 11.69], [3.04, 7.69, 11.69], [1.52, 9.13, 11.72], [-1.52, 3.04, 11.72], [-0.0, 1.59, 11.76], [0.0, 4.5, 11.76], [-1.45, 3.05, 13.82], [1.45, 9.13, 13.81], [0.0, 10.65, 13.86], [0.0, 7.61, 13.86], [1.45, 6.09, 13.88], [4.65, 6.09, 13.88], [0.0, 7.54, 15.96], [0.0, 10.73, 15.96], [4.57, 6.1, 15.97], [1.53, 6.08, 15.97], [-3.06, 4.64, 15.98], [3.03, 7.54, 15.98], [-4.45, 6.11, 18.06], [4.46, 6.11, 18.04], [3.05, 7.64, 18.08], [-3.04, 4.53, 18.08], [-1.59, 3.04, 18.1], [1.65, 9.13, 18.24], [-0.12, 7.09, 31.01], [-2.15, 7.09, 28.92], [-0.11, 7.09, 26.8], [-2.13, 7.08, 24.71], [-0.12, 7.05, 22.52], [-2.1, 7.09, 20.48], [1.91, 9.12, 31.01], [-0.12, 9.12, 28.92], [1.92, 9.12, 26.8], [-0.11, 9.12, 24.73], [1.87, 9.12, 22.67], [-0.08, 9.11, 20.35], [-2.15, 5.06, 31.01], [-4.18, 5.06, 28.92], [-2.14, 5.06, 26.8], [-4.19, 5.07, 24.7], [-2.13, 5.1, 22.58], [-4.25, 5.06, 20.53], [1.91, 5.06, 31.01], [-0.12, 5.06, 28.92], [1.92, 5.06, 26.8], [-0.12, 5.07, 24.7], [1.91, 5.11, 22.62], [-0.03, 4.77, 19.79], [3.94, 7.09, 31.01], [1.91, 7.09, 28.92], [3.95, 7.09, 26.8], [1.91, 7.09, 24.7], [3.99, 7.06, 22.58], [1.87, 7.09, 20.52], [-0.12, 3.03, 31.01], [-2.15, 3.03, 28.92], [-0.11, 3.03, 26.8], [-2.14, 3.04, 24.69], [-0.12, 3.05, 22.58], [-2.18, 3.04, 20.69], [-2.15, 9.12, 31.01], [1.91, 3.03, 28.92], [-2.14, 9.12, 26.8], [1.91, 3.04, 24.69], [-2.07, 9.12, 22.67], [2.0, 3.05, 20.76], [-0.12, 11.15, 31.01], [3.94, 5.06, 28.92], [-0.11, 11.15, 26.8], [3.96, 5.07, 24.71], [-0.12, 11.18, 22.54], [4.03, 5.06, 20.48], [-4.18, 7.09, 31.01], [-0.12, 1.0, 28.92], [-4.17, 7.09, 26.8], [-0.11, 1.01, 24.71], [-4.2, 7.06, 22.61], [-0.03, 1.31, 19.79]], "relaxed_positions_A": [[-0.0, 7.51, 7.63], [0.0, 10.76, 7.62], [-1.52, 6.09, 7.4], [-4.57, 6.09, 7.39], [3.04, 4.66, 7.54], [-3.05, 7.52, 7.55], [-4.51, 6.09, 9.61], [-1.58, 6.09, 9.61], [-3.05, 7.6, 9.61], [3.04, 4.58, 9.6], [-1.6, 9.14, 9.61], [1.6, 3.04, 9.62], [3.04, 4.5, 11.69], [-3.05, 7.69, 11.69], [1.52, 3.04, 11.72], [-1.52, 9.13, 11.72], [-0.0, 7.68, 11.76], [0.0, 10.59, 11.76], [-1.44, 9.13, 13.82], [1.45, 3.04, 13.81], [0.0, 4.57, 13.86], [0.0, 1.52, 13.86], [-4.64, 6.09, 13.91], [-1.45, 6.09, 13.91], [0.0, 1.47, 15.95], [0.0, 4.62, 15.95], [-1.52, 6.08, 16.0], [-4.56, 6.11, 16.02], [3.06, 4.64, 16.04], [-3.03, 7.54, 16.04], [1.62, 6.06, 18.12], [-1.6, 6.05, 18.1], [-3.04, 7.64, 18.17], [3.05, 4.54, 18.17], [-1.63, 9.13, 18.25], [1.59, 3.04, 18.26], [-0.0, 1.42, 7.63], [0.0, 4.67, 7.62], [4.57, 6.09, 7.4], [1.51, 6.09, 7.39], [-3.05, 4.66, 7.54], [3.04, 7.52, 7.55], [1.58, 6.09, 9.61], [4.51, 6.09, 9.61], [3.04, 7.6, 9.61], [-3.05, 4.58, 9.6], [-1.6, 3.05, 9.61], [1.6, 9.13, 9.62], [-3.04, 4.5, 11.69], [3.04, 7.69, 11.69], [1.52, 9.13, 11.72], [-1.52, 3.04, 11.72], [-0.0, 1.59, 11.76], [0.0, 4.5, 11.76], [-1.44, 3.05, 13.81], [1.44, 9.13, 13.82], [0.0, 10.66, 13.87], [0.0, 7.61, 13.87], [1.45, 6.09, 13.91], [4.64, 6.09, 13.91], [0.0, 7.53, 15.97], [0.0, 10.74, 15.97], [4.56, 6.1, 16.0], [1.53, 6.07, 16.02], [-3.06, 4.64, 16.01], [3.03, 7.53, 16.01], [-4.47, 6.12, 18.12], [4.49, 6.13, 18.1], [3.05, 7.65, 18.12], [-3.04, 4.52, 18.12], [-1.58, 3.04, 18.25], [1.66, 9.13, 18.31], [-0.13, 7.09, 31.0], [-2.16, 7.09, 28.91], [-0.12, 7.1, 26.8], [-2.15, 7.1, 24.73], [-0.14, 7.1, 22.51], [-2.18, 7.16, 20.5], [1.9, 9.12, 31.0], [-0.13, 9.12, 28.91], [1.9, 9.13, 26.8], [-0.12, 9.13, 24.73], [1.87, 9.13, 22.72], [-0.08, 9.13, 20.39], [-2.16, 5.06, 31.0], [-4.19, 5.06, 28.91], [-2.15, 5.07, 26.8], [-4.19, 5.07, 24.73], [-2.11, 5.15, 22.62], [-4.16, 5.02, 20.57], [1.9, 5.06, 31.0], [-0.13, 5.06, 28.91], [1.9, 5.07, 26.8], [-0.13, 5.09, 24.72], [1.87, 5.15, 22.65], [-0.05, 4.91, 19.97], [3.93, 7.09, 31.0], [1.9, 7.09, 28.91], [3.93, 7.1, 26.8], [1.91, 7.1, 24.73], [3.99, 7.02, 22.61], [1.94, 7.15, 20.57], [-0.13, 3.03, 31.0], [-2.16, 3.03, 28.91], [-0.12, 3.04, 26.8], [-2.15, 3.04, 24.72], [-0.13, 3.04, 22.73], [-2.13, 3.04, 20.82], [-2.16, 9.12, 31.0], [1.9, 3.03, 28.91], [-2.15, 9.13, 26.8], [1.91, 3.04, 24.72], [-2.1, 9.13, 22.7], [1.9, 3.04, 20.87], [-0.13, 11.15, 31.0], [3.93, 5.06, 28.91], [-0.12, 11.16, 26.8], [3.94, 5.07, 24.73], [-0.14, 11.15, 22.52], [3.92, 5.01, 20.5], [-4.19, 7.09, 31.0], [-0.13, 1.0, 28.91], [-4.18, 7.1, 26.8], [-0.13, 0.99, 24.72], [-4.23, 7.02, 22.65], [-0.05, 1.17, 19.97]], "largest_force_eV_per_A": 0.042}, "run_times": ["structure search with the learned potential PET-MAD and D3 (126 atoms): 190 s on 16 vCPUs (AMD EPYC).", "r²SCAN+rVV10 relaxation of a slab in our DFT code, 3 runs (54 to 126 atoms): 88 to 242 s each on 16 vCPUs (Intel Xeon).", "r²SCAN+rVV10 single point of a slab in our DFT code, 3 runs (54 to 126 atoms): 33 to 480 s each on 16 vCPUs (AMD EPYC, Intel Xeon)."]}